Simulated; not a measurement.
{"formula": "C14H10FNO2", "space_group": "P2_1", "property": "electric field gradients and quadrupole couplings", "method": {"name": "r²SCAN+rVV10", "program": "dft", "known_error": "In our tests on 74 crystals, 83 quadrupole couplings of various elements lay typically 10% from the measured ones, and within 25% four times in five, though small ones can be far off."}, "notes": ["The gradients are for atoms at rest. Vzz is the tensor's principal value of largest size. A coupling is the size of eQVzz/h, for the isotope's tabulated quadrupole moment Q (Stone, IAEA, INDC(NDS)-0833, 2021). A site's number counts its element's sites in the structure's order.", "Our tests had no ²H, and no ¹⁴N in a molecule. Where water or a CH₃, NH₃ or NH₄ group turns, a measured coupling is an average, and can be far smaller.", "The remaining notes are on the crystal's structure and ground state.", "In a crystal of molecules, the gap in r²SCAN+rVV10 was typically 35 to 45% narrower than by G₀W₀ in our tests."], "caution": "Some of these results are doubtful; see the notes after them.", "values": {"sites": {"C1": {"Vzz_1e21_V_per_m2": 5.07, "asymmetry": 0.02}, "C2": {"Vzz_1e21_V_per_m2": 1.5, "asymmetry": 0.49}, "C3": {"Vzz_1e21_V_per_m2": -2.77, "asymmetry": 0.07}, "C4": {"Vzz_1e21_V_per_m2": 1.38, "asymmetry": 0.42}, "C5": {"Vzz_1e21_V_per_m2": 2.62, "asymmetry": 0.21}, "C6": {"Vzz_1e21_V_per_m2": 2.78, "asymmetry": 0.28}, "C7": {"Vzz_1e21_V_per_m2": 2.94, "asymmetry": 0.08}, "C8": {"Vzz_1e21_V_per_m2": -4.51, "asymmetry": 0.82}, "C9": {"Vzz_1e21_V_per_m2": 3.32, "asymmetry": 0.1}, "C10": {"Vzz_1e21_V_per_m2": 1.95, "asymmetry": 0.67}, "C11": {"Vzz_1e21_V_per_m2": 1.92, "asymmetry": 0.29}, "C12": {"Vzz_1e21_V_per_m2": -2.87, "asymmetry": 0.9}, "C13": {"Vzz_1e21_V_per_m2": 3.09, "asymmetry": 0.09}, "C14": {"Vzz_1e21_V_per_m2": 3.46, "asymmetry": 0.18}, "H1": {"Vzz_1e21_V_per_m2": 2.73, "asymmetry": 0.08, "isotope": "2H", "quadrupole_coupling_size_MHz": 0.189, "highest_NQR_line_MHz": 0.145}, "H2": {"Vzz_1e21_V_per_m2": 2.91, "asymmetry": 0.08, "isotope": "2H", "quadrupole_coupling_size_MHz": 0.201, "highest_NQR_line_MHz": 0.155}, "H3": {"Vzz_1e21_V_per_m2": 2.72, "asymmetry": 0.1, "isotope": "2H", "quadrupole_coupling_size_MHz": 0.188, "highest_NQR_line_MHz": 0.146}, "H4": {"Vzz_1e21_V_per_m2": 2.93, "asymmetry": 0.07, "isotope": "2H", "quadrupole_coupling_size_MHz": 0.203, "highest_NQR_line_MHz": 0.156}, "H5": {"Vzz_1e21_V_per_m2": 2.91, "asymmetry": 0.07, "isotope": "2H", "quadrupole_coupling_size_MHz": 0.201, "highest_NQR_line_MHz": 0.154}, "H6": {"Vzz_1e21_V_per_m2": 2.66, "asymmetry": 0.1, "isotope": "2H", "quadrupole_coupling_size_MHz": 0.184, "highest_NQR_line_MHz": 0.143}, "H7": {"Vzz_1e21_V_per_m2": 2.87, "asymmetry": 0.05, "isotope": "2H", "quadrupole_coupling_size_MHz": 0.198, "highest_NQR_line_MHz": 0.151}, "H8": {"Vzz_1e21_V_per_m2": 2.91, "asymmetry": 0.07, "isotope": "2H", "quadrupole_coupling_size_MHz": 0.201, "highest_NQR_line_MHz": 0.155}, "H9": {"Vzz_1e21_V_per_m2": 2.89, "asymmetry": 0.03, "isotope": "2H", "quadrupole_coupling_size_MHz": 0.2, "highest_NQR_line_MHz": 0.151}, "H10": {"Vzz_1e21_V_per_m2": 2.89, "asymmetry": 0.05, "isotope": "2H", "quadrupole_coupling_size_MHz": 0.2, "highest_NQR_line_MHz": 0.152}, "O1": {"Vzz_1e21_V_per_m2": -25.1, "asymmetry": 0.95, "isotope": "17O", "quadrupole_coupling_size_MHz": 15.5, "highest_NQR_line_MHz": 4.13}, "O2": {"Vzz_1e21_V_per_m2": -14.9, "asymmetry": 0.26, "isotope": "17O", "quadrupole_coupling_size_MHz": 9.24, "highest_NQR_line_MHz": 2.74}, "N": {"Vzz_1e21_V_per_m2": -11.1, "asymmetry": 0.8, "Vzz_axis": "at 88° to its shortest bond (to C)", "isotope": "14N", "quadrupole_coupling_size_MHz": 5.5, "highest_NQR_line_MHz": 5.22}, "F": {"Vzz_1e21_V_per_m2": 27.2, "asymmetry": 0.17}}}, "structure": {"cell": {"a": 4.168, "b": 9.169, "c": 13.566, "beta": 94.37}, "sites": [["C", "2a", 0.0067, 0, 0.0711], ["C", "2a", -0.0002, 0.1745, 0.685], ["C", "2a", 0.0242, 0.8134, 0.2711], ["C", "2a", 0.1134, 0.4366, 0.6884], ["C", "2a", 0.1559, 0.4107, 0.3118], ["C", "2a", 0.15, 0.5509, 0.2702], ["C", "2a", 0.1682, 0.164, 0.5999], ["C", "2a", 0.2725, 0.4181, 0.6042], ["C", "2a", 0.3021, 0.2959, 0.2666], ["C", "2a", 0.3017, 0.5709, 0.1818], ["C", "2a", 0.306, 0.2844, 0.5585], ["C", "2a", 0.3305, 0.7153, 0.1369], ["C", "2a", 0.4421, 0.3161, 0.1773], ["C", "2a", 0.443, 0.4534, 0.1357], ["H", "2a", 0.0244, 0.9189, 0.0132], ["H", "2a", 0.044, 0.3911, 0.38], ["H", "2a", 0.0773, 0.1072, 0.0457], ["H", "2a", 0.0988, 0.5427, 0.7224], ["H", "2a", 0.1966, 0.0589, 0.5654], ["H", "2a", 0.2369, 0.5008, 0.9047], ["H", "2a", 0.3085, 0.1892, 0.301], ["H", "2a", 0.4427, 0.2752, 0.4941], ["H", "2a", 0.4468, 0.9725, 0.9327], ["H", "2a", 0.4483, 0.7258, 0.8591], ["O", "2a", 0.2365, 0.9668, 0.1535], ["O", "2a", 0.4703, 0.7401, 0.0623], ["N", "2a", 0.1895, 0.8269, 0.187], ["F", "2a", 0.4066, 0.5367, 0.5646]], "relaxed_in": "r²SCAN+rVV10", "starting_structure": "a measured one from the Crystallography Open Database"}, "ground_state": {"method": "r²SCAN+rVV10", "program": "dft", "energy_above_hull_meV_per_atom": 296, "magnetic_order": "none"}, "notes_on_the_results": {"notes": ["By Löwdin's projections, N's p orbital along the axis of Vzz holds 1.56 electrons, and the two across it 1.08 each on average. These counts move charge from anions to cations, so they compare only between sites with like neighbours, and to about 0.03 electron. In our tests such counts followed large changes of a gradient, but not always those of about 10%.", "Where the asymmetry is near 1, Vzz's sign and axis say little.", "The remaining notes are on the crystal's structure and ground state.", "Its volume ends 5% smaller than in the measured structure from which it began. The calculation leaves out thermal and zero-point expansion."]}, "run_times": {"this_property": ["r²SCAN+rVV10 single point with electric field gradients (56 atoms, 84 k-points): 34 s on 16 vCPUs (Intel Xeon).", "r²SCAN+rVV10 single point (56 atoms, 84 k-points): 33 s on 16 vCPUs (AMD EPYC).", "Together these used 18 vCPU-minutes."]}}